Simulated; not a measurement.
{"formula": "SrNiRhSb2", "space_group": "P4/nmm", "property": "relaxed structure and formation energy", "method": {"name": "r²SCAN", "program": "dft", "known_error": "On compounds other than oxides and halides in our tests, it missed measured formation enthalpies by 0.06 eV per atom and volumes by 1.6% on average. Its competing phases and elements may have used any of our builds. Put on one zero, their energies agreed within 0.13 meV per atom in nine of ten, but about one magnetic run in fifty ended in another state."}, "notes": ["A learned potential took the relaxation's first steps, and DFT finished it. No distortion of lower symmetry was looked for, except any that an order of spins or orbitals brings, so the crystal may be unstable against one.", "The values with spin–orbit coupling rest on a further run, with no atom moved and the spins started along c. All the others leave it out.", "The hull is built from a list of measured and predicted phases of these elements, in the same method. Most of those were relaxed by a learned potential and then loosely by DFT, which in a few left the potential's cell as it was.", "In our tests the cohesive energies of 22 transition metals missed by 0.4 eV per atom on average, and a compound carries its elements' errors in proportion.", "The states at the Fermi level are averaged over about 0.1 eV.", "A label such as Sb1 counts that element's sites, in the structure's order.", "Our list of phases has no other structure of this formula, so none was compared.", "The magnetic orders were compared without spin–orbit coupling, which is strong on Rh, and can change which is lowest."], "caution": "Some of these results are doubtful; see the notes after them.", "structure": {"origin_choice": 2, "cell": {"a": 4.523, "c": 10.365}, "sites": [["Sr", "2c", 0.25, 0.25, 0.249], ["Ni", "2c", 0.25, 0.25, 0.6194], ["Rh", "2a", 0.75, 0.25, 0], ["Sb", "2b", 0.75, 0.25, 0.5], ["Sb", "2c", 0.25, 0.25, 0.8657]], "relaxed_in": "r²SCAN", "before_relaxation": {"source": "a calculated one from the Open Quantum Materials Database", "space_group": "P4/nmm", "origin_choice": 2, "cell": {"a": 4.56, "c": 10.448}, "sites": [["Sr", "2c", 0.25, 0.25, 0.2486], ["Ni", "2c", 0.25, 0.25, 0.6211], ["Rh", "2a", 0.75, 0.25, 0], ["Sb", "2b", 0.75, 0.25, 0.5], ["Sb", "2c", 0.25, 0.25, 0.8658]]}}, "values": {"formation_energy_eV_per_atom": -0.687, "energy_above_hull_meV_per_atom": 0, "cohesive_energy_eV_per_atom": 4.08, "band_gap_eV": 0.0, "states_at_fermi_level_per_eV_per_atom": 0.59, "unenhanced_sommerfeld_coefficient_mJ_per_K2_per_mol_of_atoms": 1.39, "density_g_per_cm3": 7.72, "volume_Å3_per_atom": 21.21, "magnetic_order": "ferromagnetic", "kind_of_order_is_decided_in_this_method": false, "net_moment_μB_per_formula_unit": 0.36, "formation_energy_with_spin_orbit_eV_per_atom": -0.683, "band_gap_with_spin_orbit_eV": 0.0, "states_at_fermi_level_with_spin_orbit_per_eV_per_atom": 0.6, "dimensions_of_bonding": 3, "is_polar": false, "nearest_neighbours_Å": {"Ni–Sb": 2.55, "Rh–Sb": 2.66, "Sr–Sb": 3.41}, "neighbours": {"Sr": "8 Sb (4 at 3.41 and 4 at 3.45 Å), 4 Rh at 3.43 Å and 4 Ni at 3.48 Å [1 more Sb at 3.97 Å]", "Ni": "5 Sb (1 at 2.55 and 4 at 2.58 Å) and 4 Sr at 3.48 Å", "Rh": "4 Sb at 2.66 Å, 4 Rh at 3.20 Å and 4 Sr at 3.43 Å", "Sb1": "4 Ni at 2.58 Å, 4 Sb at 3.20 Å and 4 Sr at 3.45 Å", "Sb2": "1 Ni at 2.55 Å, 4 Rh at 2.66 Å and 4 Sr at 3.41 Å [1 more Sr at 3.97 Å]"}, "lowest_mixture_of_other_formulas": [{"formula": "RhSb", "space_group": "Pnma", "share_of_atoms": 0.4, "formation_energy_eV_per_atom": -0.524, "structure_is_from": "the Materials Project"}, {"formula": "Sr5Sb4", "space_group": "Cmce", "share_of_atoms": 0.36, "formation_energy_eV_per_atom": -1.251, "structure_is_by_analogy": true}, {"formula": "Ni", "share_of_atoms": 0.16}, {"formula": "NiSb", "space_group": "P6_3/mmc", "share_of_atoms": 0.08, "formation_energy_eV_per_atom": -0.255, "structure_is_from": "the Materials Project"}], "energy_above_that_mixture_meV_per_atom": -7}, "notes_on_the_results": {"notes": ["The formation energy is relative to fcc Sr (ferromagnetic in r²SCAN, unlike the real metal; the moments lower that metal by about 8 meV per Sr atom), ferromagnetic fcc Ni, fcc Rh and rhombohedral Sb.", "The relaxed crystal is itself among the listed phases, one from OQMD.", "The magnetic order is undecided, since the lowest states are too close to rank with confidence. DFT often gives a metal weak moments that the real one lacks, so this one's may not be real."]}, "run_times": {"relaxation_and_ground_state": ["The learned potential PET-OMat, first guess at the structure, which DFT may not use (10 atoms): 8 s on 4 vCPUs (AMD EPYC).", "r²SCAN single point, 5 runs: from 10 s (10 atoms, 144 k-points, light settings) to 38 s (20 atoms, 72 k-points, spin-polarised, light settings) on 4 vCPUs, summing to 96 s.", "r²SCAN single point, 6 runs (spin-polarised): from 10 s (10 atoms, 432 k-points) to 57 s (40 atoms, 49 k-points, light settings) on 16 vCPUs (AMD EPYC), summing to 2.6 min.", "r²SCAN relaxation (10 atoms, 196 k-points, spin-polarised, 5 steps): 16 s on 16 vCPUs (AMD EPYC).", "r²SCAN single point, 2 runs (spin-polarised, light settings): 68 s (20 atoms, 72 k-points) and 85 s (10 atoms, 144 k-points) on 4 vCPUs (AMD EPYC).", "r²SCAN single point, 2 runs (20 atoms, 72 k-points, spin-polarised, light settings): 37 to 43 s each on 16 vCPUs (AMD EPYC).", "r²SCAN single point with band energies (10 atoms, 512 k-points, bands at 121 k-points, spin-polarised): 23 s on 16 vCPUs (AMD EPYC).", "r²SCAN single point with density of states (10 atoms, 147 k-points, 1,176-point k-mesh for the density of states, spin-polarised): 14 s on 16 vCPUs (AMD EPYC).", "r²SCAN+SOC single point with density of states (10 atoms, 147 k-points, 1,176-point k-mesh for the density of states): 51 s on 16 vCPUs (AMD EPYC).", "Together these used 1.8 vCPU-hours."]}}